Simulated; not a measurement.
{"guest": "Ag", "face": "Cu(100)", "about": "Ag in place of Cu, from the face inwards. That bears on whether it gathers at the face of a growing film of Cu, or is buried in it.", "method": "Plane-wave PAW DFT in VASP 6.6.1, with its usual datasets at 450 eV. rev-vdW-DF2 made the structures, from the proposals of the learned potential PET-MAD. RPBE, BEEF-vdW and r²SCAN+rVV10 are single points on those, with all lengths scaled to each one's own lattice. The face is an ideal one, in a small cell with no other defect, and energies are electronic unless they say otherwise. The slab is Cu63, 10.8 Å thick with its lowest 18 atoms held, in a cell of 0.59 nm² by 24.3 Å. Its k-mesh is 3×3 for structures and 7×7 for energies, which are extrapolated from a Gaussian smearing of 0.2 eV, and have a dipole correction. The slab's runs have no spin, and each state was tested for a magnet from one start in rev-vdW-DF2. Against rev-vdW-DF2's, lengths are +2.0% in RPBE, +1.6% in BEEF-vdW, -1.0% in r²SCAN+rVV10. The guest is counted from solid Ag, and the atom that it replaces from solid Cu.", "search": "One Cu atom was replaced in each of 4 of its planes. At each site, PET-MAD relaxed 32 starts up to 1.5 Å off the site, and DFT the lowest one or two that stayed within 2.4 Å of it and left the other atoms on theirs. Any structure in which whole planes of the film had slid was set aside, even if lower, since these values are for the unfaulted film. The guest may be lower between the atoms, on top of the face, or where a neighbour has filled the site, none of which is sought here, and nor is any barrier.", "known_errors": ["Our check against measurements, mostly quoted ones, had only lone atoms in pure metals, with no halogen and only two on a lattice site. It added the interstitials' zero-point energies. For the deepest H's energy against the enthalpy of solution in the bulk, in 14 cases (H), rev-vdW-DF2 was off by a mean 0.11 eV (24% of their mean size), and by 21% in the changes between them, which met our mark. The first figure is 42% in RPBE, 52% in BEEF-vdW and 23% in r²SCAN+rVV10. For the face's state against the deepest, beside the enthalpy of segregation, in 15 cases (C, S, Si and H), rev-vdW-DF2 was off by a mean 0.29 eV (23% of their mean size), and by 56% in the changes between them, which missed our mark. The first figure is 25% in RPBE, 25% in BEEF-vdW and 30% in r²SCAN+rVV10. Those on a lattice site were off by 0.70 eV (50%) and 0.75 eV (79%), against measurements that we had marked beforehand as weak.", "In random samples, the differences between a case's states and tops moved by a mean 0.01 eV (1% of their mean size) and at most 0.10 eV, in 174 cases, with two more k-points each way in rev-vdW-DF2. Lone atoms' formation energies then moved by a mean 0.01 eV (1% of their mean size) and at most 0.14 eV, in 171 cases. The Bader charges' grid wasn't tested.", "Our DFT code, a second code with its own datasets, differed on the energies between states and tops by a mean 0.02 eV (1% of their mean size) and at most 0.14 eV, in 122 cases, and in r²SCAN+rVV10 by a mean 0.02 eV (1% of their mean size) and at most 0.15 eV, in 122 cases. It didn't repeat the formation energies.", "On lattice sites, a larger slab moved those differences in rev-vdW-DF2 by a mean 0.11 eV (13% of their mean size) and at most 0.53 eV, in 18 cases, and the formation energies by a mean 0.09 eV (5% of their mean size) and at most 0.59 eV, in 20 cases.", "Between the atoms, a larger slab moved those differences in rev-vdW-DF2 by a mean 0.08 eV (4% of their mean size) and at most 0.37 eV, in 9 cases, and the formation energies by a mean 0.05 eV (4% of their mean size) and at most 0.20 eV, in 9 cases.", "With three times the starts, on the same potential, 1 of 119 states and 1 of 15 tops were new or over 0.05 eV lower."], "sites": [{"site_under_the_outermost_atoms_Å": 0.0, "the_guest_lies": "in the site", "formation_energy_eV": {"rev-vdW-DF2": -0.14, "RPBE": -0.16, "BEEF-vdW": -0.13, "r²SCAN+rVV10": -0.15, "range": "0.03 eV, 21% of their mean size", "signs": "agree"}, "energy_over_that_at_5.4_Å_eV": {"rev-vdW-DF2": -0.55, "RPBE": -0.57, "BEEF-vdW": -0.56, "r²SCAN+rVV10": -0.68, "range": "0.13 eV, 22% of their mean size", "signs": "agree"}, "in_rev-vdW-DF2": {"move_off_the_site_Å": 0.33, "height_over_the_clean_face's_outermost_atoms_Å": 0.33, "nearest_neighbours_Å": {"Cu": [2.62, 2.62, 2.62, 2.62, 2.73, 2.73, 2.74, 2.74]}, "bader_charge_e": -0.11, "largest_move_of_a_film_atom_Å": 0.05, "it_and_its_neighbours_Å": "Ag 0.00 0.00 0.33; Cu 2.60 0.00 0.02; Cu 0.00 2.60 0.02; Cu 0.00 -2.60 0.02; Cu -2.60 0.00 0.02; Cu -1.27 -1.27 -1.73; Cu 1.27 -1.27 -1.73; Cu 1.27 1.27 -1.73; Cu -1.27 1.27 -1.73"}}, {"site_under_the_outermost_atoms_Å": 1.8, "the_guest_lies": "in the site", "formation_energy_eV": {"rev-vdW-DF2": 0.45, "RPBE": 0.46, "BEEF-vdW": 0.48, "r²SCAN+rVV10": 0.57, "range": "0.12 eV, 24% of their mean size", "signs": "agree"}, "energy_over_that_at_5.4_Å_eV": {"rev-vdW-DF2": 0.04, "RPBE": 0.05, "BEEF-vdW": 0.04, "r²SCAN+rVV10": 0.05, "range": "0.01 eV, of values near zero", "signs": "agree"}, "in_rev-vdW-DF2": {"move_off_the_site_Å": 0.07, "height_over_the_clean_face's_outermost_atoms_Å": -1.68, "nearest_neighbours_Å": {"Cu": [2.59, 2.59, 2.59, 2.59, 2.6, 2.6, 2.6, 2.6, 2.63, 2.63, 2.63, 2.63]}, "bader_charge_e": -0.17, "largest_move_of_a_film_atom_Å": 0.14, "it_and_its_neighbours_Å": "Ag 0.00 0.00 -1.68; Cu 0.00 2.59 -1.70; Cu 2.59 0.00 -1.70; Cu -2.59 0.00 -1.70; Cu 0.00 -2.59 -1.70; Cu -1.32 -1.32 0.13; Cu 1.32 1.32 0.12; Cu -1.32 1.32 0.12; Cu 1.32 -1.32 0.12; Cu 1.30 1.30 -3.57; Cu -1.30 1.30 -3.56; Cu 1.30 -1.30 -3.56; Cu -1.30 -1.30 -3.57"}}, {"site_under_the_outermost_atoms_Å": 3.6, "the_guest_lies": "in the site", "formation_energy_eV": {"rev-vdW-DF2": 0.4, "RPBE": 0.42, "BEEF-vdW": 0.43, "r²SCAN+rVV10": 0.52, "range": "0.12 eV, 27% of their mean size", "signs": "agree"}, "energy_over_that_at_5.4_Å_eV": {"rev-vdW-DF2": 0.0, "RPBE": 0.0, "BEEF-vdW": 0.0, "r²SCAN+rVV10": 0.0, "range": "0.00 eV, of values near zero", "signs": "too near zero to tell"}, "in_rev-vdW-DF2": {"move_off_the_site_Å": 0.04, "height_over_the_clean_face's_outermost_atoms_Å": -3.51, "nearest_neighbours_Å": {"Cu": [2.59, 2.59, 2.59, 2.59, 2.62, 2.62, 2.62, 2.62, 2.62, 2.62, 2.62, 2.62]}, "bader_charge_e": -0.18, "largest_move_of_a_film_atom_Å": 0.11, "it_and_its_neighbours_Å": "Ag 0.00 0.00 -3.51; Cu 0.00 -2.59 -3.51; Cu -2.59 0.00 -3.51; Cu 2.59 0.00 -3.51; Cu 0.00 2.59 -3.51; Cu 1.30 1.30 -5.38; Cu -1.30 1.30 -5.38; Cu 1.30 -1.30 -5.38; Cu -1.30 -1.30 -5.38; Cu 1.30 1.30 -1.65; Cu 1.30 -1.30 -1.65; Cu -1.30 1.30 -1.65; Cu -1.30 -1.30 -1.65"}}, {"site_under_the_outermost_atoms_Å": 5.4, "the_guest_lies": "in the site", "formation_energy_eV": {"rev-vdW-DF2": 0.41, "RPBE": 0.41, "BEEF-vdW": 0.43, "r²SCAN+rVV10": 0.52, "range": "0.11 eV, 25% of their mean size", "signs": "agree"}, "in_rev-vdW-DF2": {"move_off_the_site_Å": 0.05, "height_over_the_clean_face's_outermost_atoms_Å": -5.31, "nearest_neighbours_Å": {"Cu": [2.59, 2.59, 2.59, 2.59, 2.62, 2.62, 2.62, 2.62, 2.62, 2.62, 2.62, 2.62]}, "bader_charge_e": -0.19, "largest_move_of_a_film_atom_Å": 0.11, "it_and_its_neighbours_Å": "Ag 0.00 0.00 -5.31; Cu 0.00 2.59 -5.32; Cu 2.59 0.00 -5.32; Cu -2.59 0.00 -5.32; Cu 0.00 -2.59 -5.32; Cu 1.30 -1.30 -3.45; Cu 1.30 1.30 -3.45; Cu -1.30 -1.30 -3.45; Cu -1.30 1.30 -3.45; Cu 1.30 1.30 -7.18; Cu -1.30 1.30 -7.18; Cu 1.30 -1.30 -7.18; Cu -1.30 -1.30 -7.18"}}], "run_times": ["rev-vdW-DF2 single points on a crystal at several volumes in VASP, 2 runs (1 atoms): 347 to 406 s each on 16 vCPUs (AMD EPYC).", "RPBE single points on a crystal at several volumes in VASP, 2 runs (1 atoms): 24 to 27 s each on 16 vCPUs (AMD EPYC).", "BEEF-vdW single points on a crystal at several volumes in VASP, 2 runs (1 atoms): 333 to 414 s each on 16 vCPUs (AMD EPYC).", "r²SCAN+rVV10 single points on a crystal at several volumes in VASP, 2 runs (1 atoms): 81 to 118 s each on 16 vCPUs (AMD EPYC).", "a search with the learned potential PET-MAD, 5 runs (63 atoms): 41 to 83 s each on 16 vCPUs (AMD EPYC, Intel Xeon).", "rev-vdW-DF2 relaxation of a slab in VASP, with the learned potential PET-MAD choosing the steps, 7 runs (63 atoms): 653 to 1,018 s each on 16 vCPUs (AMD EPYC, Intel Xeon).", "rev-vdW-DF2 single point on a slab in VASP, with Bader's charges by critic2, 5 runs (63 atoms): 1,297 to 1,796 s each on 16 vCPUs (AMD EPYC, Intel Xeon).", "RPBE, BEEF-vdW and r²SCAN+rVV10 single points on a slab in VASP, 5 runs (63 atoms): 5,183 to 8,936 s each on 16 vCPUs (AMD EPYC).", "rev-vdW-DF2 test for spin in VASP, 5 runs (63 atoms): 1,172 to 1,705 s each on 16 vCPUs (AMD EPYC, Intel Xeon)."]}